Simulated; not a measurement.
{"material": "amorphous La₀.₈Al₀.₂O₁.₅ on 4H-SiC", "family": "amorphous insulators on GaN and silicon carbide", "design": {"channel": "4H-SiC", "host": "La", "guest": "Al", "share": 0.2, "nitrogen": 0}, "what": "one periodic stack of amorphous La₀.₈Al₀.₂O₁.₅ and 4H-SiC(0001), with two interfaces", "formula": "Al7La29C120H24O66Si120", "method": "Quenched from the melt with the learned potential PET-MAD, and partly relaxed in r²SCAN with the channel's inner planes held. The barriers use this stack's line-up, HSE06 edges for the channel, and dielectric-dependent PBE0 edges for the vibrating glass. The channel is two mirrored halves, whose backs are capped with hydrogen and face each other across a gap.", "check_against_measurements": {"summary": "Barriers for holes were compared with 18 photoemission values from three groups, mostly of simple oxides on GaN. A change of insulator within one group's values was 0.63 eV off, against 1.03 eV for predicting no change, but among the metal oxides alone it was hardly better than predicting no change. Barriers for electrons failed the same check (1.6 eV off, no better than no change), and oxynitrides, the interface's own dipole and the other properties are unchecked.", "properties": {"barrier for holes": {"bar": "missed, with an error in a change of 0.63 eV, where 0.5 was allowed and predicting no change gives 1.03", "least_change_taken_as_resolved": "0.65 eV"}}, "failed": {"barrier for electrons": "an error in a change of 1.63 eV, against a bar of 0.50 and 1.60 for predicting no change"}}, "known_limit": "Against 12 measured cases on GaN and SiC, ten of this method's conduction edges were within about 0.8 eV, as often high as low. MgO's was about 3 eV too low, and that of an oxide of Al and Ti 1.5 eV too high. So a change in the barrier for electrons between insulators was no better than predicting none.", "caveats": ["By our own rule, a cell is partly crystallised if its cations' strongest Bragg peak is over half a perfect crystal's. Glassy ones have 0.15 to 0.4 of it, and some lie between.", "The hybrid's gaps of these glasses can miss those of real films by about 2 eV either way. Silica's is 9.9 eV against a measured 8.9 (Afanas'ev and Stesmans, 2000), and MgO's barriers on GaN are 2.3 eV for holes and 0.1 for electrons, against a measured 1.2 and 2.8 (Supardan and colleagues, 2019)."], "quench_ps": 13.8, "partly_crystallised": false, "strongest_bragg_peak_of_the_cations": 0.271, "barriers_ev": {"electrons": 0.597, "holes": 1.754}, "r2scan_gap_at_one_k_point_ev": 1.429, "largest_force_left_ev_angstrom": 0.072, "structure_from_learned_potential": {"lattice_angstrom": [[9.228, 5.328, 0.0], [-9.228, 5.328, 0.0], [0.0, 0.0, 45.918]], "sites_fractional": [["Si", 0.9999, 0.4975, 0.5967], ["Si", 0.1671, 0.834, 0.596], ["Si", 0.9948, 0.9976, 0.5977], ["Si", 0.1672, 0.3326, 0.5989], ["Si", 0.3319, 0.6661, 0.5997], ["Si", 0.3344, 0.1646, 0.5947], ["Si", 0.4991, 0.497, 0.5958], ["Si", 0.6642, 0.8295, 0.5984], ["Si", 0.5006, 0.0009, 0.5963], ["Si", 0.6692, 0.3316, 0.5941], ["Si", 0.835, 0.6655, 0.5976], ["Si", 0.8309, 0.1651, 0.5979], ["C", 0.1668, 0.6653, 0.5836], ["C", 0.3327, 0.9984, 0.5823], ["C", 0.1652, 0.165, 0.5841], ["C", 0.3328, 0.4999, 0.5845], ["C", 0.4987, 0.8307, 0.5843], ["C", 0.5006, 0.3322, 0.5818], ["C", 0.6675, 0.6647, 0.5841], ["C", 0.8296, 0.9976, 0.5839], ["C", 0.6677, 0.1655, 0.5822], ["C", 0.8354, 0.5006, 0.5829], ["C", 0.9985, 0.8328, 0.5835], ["C", 0.0004, 0.3314, 0.5842], ["Si", 0.167, 0.6663, 0.5423], ["Si", 0.333, 0.9994, 0.5415], ["Si", 0.1659, 0.1664, 0.5424], ["Si", 0.3328, 0.5002, 0.5426], ["Si", 0.4996, 0.8324, 0.5426], ["Si", 0.4999, 0.3332, 0.5411], ["Si", 0.6671, 0.6667, 0.5423], ["Si", 0.8322, 0.9995, 0.5425], ["Si", 0.6671, 0.1661, 0.5415], ["Si", 0.8342, 0.5007, 0.5417], ["Si", 0.9994, 0.8332, 0.5421], ["Si", 0.0002, 0.3329, 0.5425], ["C", 0.1667, 0.5, 0.5284], ["C", 0.3333, 0.8333, 0.5284], ["C", 0.1667, 1.0, 0.5284], ["C", 0.3333, 0.3333, 0.5284], ["C", 0.5, 0.6667, 0.5284], ["C", 0.5, 0.1667, 0.5284], ["C", 0.6667, 0.5, 0.5284], ["C", 0.8333, 0.8333, 0.5284], ["C", 0.6667, 1.0, 0.5284], ["C", 0.8333, 0.3333, 0.5284], ["C", 0.0, 0.6667, 0.5284], ["C", 0.0, 0.1667, 0.5284], ["Si", 0.1667, 0.5, 0.4871], ["Si", 0.3333, 0.8333, 0.4871], ["Si", 0.1667, 1.0, 0.4871], ["Si", 0.3333, 0.3333, 0.4871], ["Si", 0.5, 0.6667, 0.4871], ["Si", 0.5, 0.1667, 0.4871], ["Si", 0.6667, 0.5, 0.4871], ["Si", 0.8333, 0.8333, 0.4871], ["Si", 0.6667, 1.0, 0.4871], ["Si", 0.8333, 0.3333, 0.4871], ["Si", 0.0, 0.6667, 0.4871], ["Si", 0.0, 0.1667, 0.4871], ["C", 0.1667, 0.6667, 0.4734], ["C", 0.3333, 0.0, 0.4734], ["C", 0.1667, 0.1667, 0.4734], ["C", 0.3333, 0.5, 0.4734], ["C", 0.5, 0.8333, 0.4734], ["C", 0.5, 0.3333, 0.4734], ["C", 0.6667, 0.6667, 0.4734], ["C", 0.8333, 0.0, 0.4734], ["C", 0.6667, 0.1667, 0.4734], ["C", 0.8333, 0.5, 0.4734], ["C", 0.0, 0.8333, 0.4734], ["C", 0.0, 0.3333, 0.4734], ["Si", 0.1667, 0.6667, 0.4323], ["Si", 0.3333, 0.0, 0.4323], ["Si", 0.1667, 0.1667, 0.4323], ["Si", 0.3333, 0.5, 0.4323], ["Si", 0.5, 0.8333, 0.4323], ["Si", 0.5, 0.3333, 0.4323], ["Si", 0.6667, 0.6667, 0.4323], ["Si", 0.8333, 0.0, 0.4323], ["Si", 0.6667, 0.1667, 0.4323], ["Si", 0.8333, 0.5, 0.4323], ["Si", 0.0, 0.8333, 0.4323], ["Si", 0.0, 0.3333, 0.4323], ["C", 1.0, 0.5, 0.4187], ["C", 0.1667, 0.8333, 0.4187], ["C", 0.0, 0.0, 0.4187], ["C", 0.1667, 0.3333, 0.4187], ["C", 0.3333, 0.6667, 0.4187], ["C", 0.3333, 0.1667, 0.4187], ["C", 0.5, 0.5, 0.4187], ["C", 0.6667, 0.8333, 0.4187], ["C", 0.5, 1.0, 0.4187], ["C", 0.6667, 0.3333, 0.4187], ["C", 0.8333, 0.6667, 0.4187], ["C", 0.8333, 0.1667, 0.4187], ["Si", 1.0, 0.5, 0.3775], ["Si", 0.1667, 0.8333, 0.3775], ["Si", 0.0, 0.0, 0.3775], ["Si", 0.1667, 0.3333, 0.3775], ["Si", 0.3333, 0.6667, 0.3775], ["Si", 0.3333, 0.1667, 0.3775], ["Si", 0.5, 0.5, 0.3775], ["Si", 0.6667, 0.8333, 0.3775], ["Si", 0.5, 1.0, 0.3775], ["Si", 0.6667, 0.3333, 0.3775], ["Si", 0.8333, 0.6667, 0.3775], ["Si", 0.8333, 0.1667, 0.3775], ["C", 0.1667, 0.6667, 0.3637], ["C", 0.3333, 0.0, 0.3637], ["C", 0.1667, 0.1667, 0.3637], ["C", 0.3333, 0.5, 0.3637], ["C", 0.5, 0.8333, 0.3637], ["C", 0.5, 0.3333, 0.3637], ["C", 0.6667, 0.6667, 0.3637], ["C", 0.8333, 0.0, 0.3637], ["C", 0.6667, 0.1667, 0.3637], ["C", 0.8333, 0.5, 0.3637], ["C", 0.0, 0.8333, 0.3637], ["C", 0.0, 0.3333, 0.3637], ["H", 0.1667, 0.6667, 0.3404], ["H", 0.3333, 0.0, 0.3404], ["H", 0.1667, 0.1667, 0.3404], ["H", 0.3333, 0.5, 0.3404], ["H", 0.5, 0.8333, 0.3404], ["H", 0.5, 0.3333, 0.3404], ["H", 0.6667, 0.6667, 0.3404], ["H", 0.8333, 0.0, 0.3404], ["H", 0.6667, 0.1667, 0.3404], ["H", 0.8333, 0.5, 0.3404], ["H", 0.0, 0.8333, 0.3404], ["H", 0.0, 0.3333, 0.3404], ["Si", 0.0007, 0.5057, 0.9981], ["Si", 0.1713, 0.8383, 0.999], ["Si", 0.004, 0.004, 0.9975], ["Si", 0.1675, 0.3352, 0.9995], ["Si", 0.335, 0.6693, 0.998], ["Si", 0.3398, 0.1694, 0.0013], ["Si", 0.4981, 0.4977, 0.0004], ["Si", 0.6674, 0.8373, 0.9986], ["Si", 0.5033, 0.0063, 0.0009], ["Si", 0.6673, 0.3363, 0.0038], ["Si", 0.8268, 0.6663, 0.0004], ["Si", 0.8337, 0.1749, 0.9992], ["C", 0.1685, 0.6696, 0.0126], ["C", 0.3351, 0.0014, 0.0146], ["C", 0.169, 0.1685, 0.0132], ["C", 0.333, 0.5024, 0.0133], ["C", 0.5008, 0.836, 0.0129], ["C", 0.5016, 0.3361, 0.0157], ["C", 0.6634, 0.6691, 0.0139], ["C", 0.836, 0.0051, 0.012], ["C", 0.6688, 0.1697, 0.0151], ["C", 0.8358, 0.5042, 0.014], ["C", 0.9999, 0.8348, 0.0123], ["C", 0.0014, 0.3386, 0.0129], ["Si", 0.1671, 0.667, 0.0541], ["Si", 0.3332, 0.9996, 0.0551], ["Si", 0.1666, 0.1667, 0.0544], ["Si", 0.333, 0.5007, 0.0544], ["Si", 0.4999, 0.8332, 0.0543], ["Si", 0.5004, 0.3338, 0.0558], ["Si", 0.6659, 0.6674, 0.0547], ["Si", 0.834, 0.0009, 0.0539], ["Si", 0.6671, 0.1672, 0.0556], ["Si", 0.8339, 0.5006, 0.055], ["Si", 0.0001, 0.8339, 0.054], ["Si", 0.0003, 0.3344, 0.0543], ["C", 0.1667, 0.5, 0.0684], ["C", 0.3333, 0.8333, 0.0684], ["C", 0.1667, 1.0, 0.0684], ["C", 0.3333, 0.3333, 0.0684], ["C", 0.5, 0.6667, 0.0684], ["C", 0.5, 0.1667, 0.0684], ["C", 0.6667, 0.5, 0.0684], ["C", 0.8333, 0.8333, 0.0684], ["C", 0.6667, 1.0, 0.0684], ["C", 0.8333, 0.3333, 0.0684], ["C", 0.0, 0.6667, 0.0684], ["C", 0.0, 0.1667, 0.0684], ["Si", 0.1667, 0.5, 0.1097], ["Si", 0.3333, 0.8333, 0.1097], ["Si", 0.1667, 1.0, 0.1097], ["Si", 0.3333, 0.3333, 0.1097], ["Si", 0.5, 0.6667, 0.1097], ["Si", 0.5, 0.1667, 0.1097], ["Si", 0.6667, 0.5, 0.1097], ["Si", 0.8333, 0.8333, 0.1097], ["Si", 0.6667, 1.0, 0.1097], ["Si", 0.8333, 0.3333, 0.1097], ["Si", 0.0, 0.6667, 0.1097], ["Si", 0.0, 0.1667, 0.1097], ["C", 0.1667, 0.6667, 0.1234], ["C", 0.3333, 0.0, 0.1234], ["C", 0.1667, 0.1667, 0.1234], ["C", 0.3333, 0.5, 0.1234], ["C", 0.5, 0.8333, 0.1234], ["C", 0.5, 0.3333, 0.1234], ["C", 0.6667, 0.6667, 0.1234], ["C", 0.8333, 0.0, 0.1234], ["C", 0.6667, 0.1667, 0.1234], ["C", 0.8333, 0.5, 0.1234], ["C", 0.0, 0.8333, 0.1234], ["C", 0.0, 0.3333, 0.1234], ["Si", 0.1667, 0.6667, 0.1645], ["Si", 0.3333, 0.0, 0.1645], ["Si", 0.1667, 0.1667, 0.1645], ["Si", 0.3333, 0.5, 0.1645], ["Si", 0.5, 0.8333, 0.1645], ["Si", 0.5, 0.3333, 0.1645], ["Si", 0.6667, 0.6667, 0.1645], ["Si", 0.8333, 0.0, 0.1645], ["Si", 0.6667, 0.1667, 0.1645], ["Si", 0.8333, 0.5, 0.1645], ["Si", 0.0, 0.8333, 0.1645], ["Si", 0.0, 0.3333, 0.1645], ["C", 1.0, 0.5, 0.1781], ["C", 0.1667, 0.8333, 0.1781], ["C", 0.0, 0.0, 0.1781], ["C", 0.1667, 0.3333, 0.1781], ["C", 0.3333, 0.6667, 0.1781], ["C", 0.3333, 0.1667, 0.1781], ["C", 0.5, 0.5, 0.1781], ["C", 0.6667, 0.8333, 0.1781], ["C", 0.5, 1.0, 0.1781], ["C", 0.6667, 0.3333, 0.1781], ["C", 0.8333, 0.6667, 0.1781], ["C", 0.8333, 0.1667, 0.1781], ["Si", 1.0, 0.5, 0.2193], ["Si", 0.1667, 0.8333, 0.2193], ["Si", 0.0, 0.0, 0.2193], ["Si", 0.1667, 0.3333, 0.2193], ["Si", 0.3333, 0.6667, 0.2193], ["Si", 0.3333, 0.1667, 0.2193], ["Si", 0.5, 0.5, 0.2193], ["Si", 0.6667, 0.8333, 0.2193], ["Si", 0.5, 1.0, 0.2193], ["Si", 0.6667, 0.3333, 0.2193], ["Si", 0.8333, 0.6667, 0.2193], ["Si", 0.8333, 0.1667, 0.2193], ["C", 0.1667, 0.6667, 0.2331], ["C", 0.3333, 0.0, 0.2331], ["C", 0.1667, 0.1667, 0.2331], ["C", 0.3333, 0.5, 0.2331], ["C", 0.5, 0.8333, 0.2331], ["C", 0.5, 0.3333, 0.2331], ["C", 0.6667, 0.6667, 0.2331], ["C", 0.8333, 0.0, 0.2331], ["C", 0.6667, 0.1667, 0.2331], ["C", 0.8333, 0.5, 0.2331], ["C", 0.0, 0.8333, 0.2331], ["C", 0.0, 0.3333, 0.2331], ["H", 0.1667, 0.6667, 0.2564], ["H", 0.3333, 0.0, 0.2564], ["H", 0.1667, 0.1667, 0.2564], ["H", 0.3333, 0.5, 0.2564], ["H", 0.5, 0.8333, 0.2564], ["H", 0.5, 0.3333, 0.2564], ["H", 0.6667, 0.6667, 0.2564], ["H", 0.8333, 0.0, 0.2564], ["H", 0.6667, 0.1667, 0.2564], ["H", 0.8333, 0.5, 0.2564], ["H", 0.0, 0.8333, 0.2564], ["H", 0.0, 0.3333, 0.2564], ["La", 0.1566, 0.4829, 0.6732], ["O", 0.1599, 0.8285, 0.6319], ["O", 0.5285, 0.7675, 0.8951], ["La", 0.6751, 0.8339, 0.7938], ["La", 0.3805, 0.8795, 0.6688], ["La", 0.1714, 0.1403, 0.6651], ["La", 0.3889, 0.1277, 0.86], ["O", 0.9838, 0.9968, 0.6332], ["O", 0.668, 0.8385, 0.9629], ["O", 0.1287, 0.9454, 0.8572], ["O", 0.3765, 0.4513, 0.909], ["O", 0.2658, 0.2931, 0.7081], ["O", 0.643, 0.0579, 0.9064], ["O", 0.4164, 0.9264, 0.7306], ["O", 0.2098, 0.3494, 0.7748], ["O", 0.8961, 0.2465, 0.7687], ["La", 0.8021, 0.9978, 0.6689], ["Al", 0.0338, 0.3317, 0.8687], ["O", 0.9963, 0.515, 0.9625], ["O", 0.3364, 0.6711, 0.962], ["O", 0.5046, 0.3719, 0.7557], ["La", 0.1539, 0.4895, 0.9286], ["O", 0.8039, 0.651, 0.9654], ["La", 0.0588, 0.8323, 0.7162], ["O", 0.0818, 0.6657, 0.6814], ["Al", 0.7875, 0.4599, 0.8708], ["La", 0.7512, 0.4947, 0.7404], ["O", 0.3228, 0.6641, 0.6355], ["La", 0.3892, 0.5024, 0.7406], ["O", 0.664, 0.332, 0.6299], ["La", 0.0359, 0.1957, 0.7321], ["O", 0.958, 0.255, 0.6883], ["O", 0.6378, 0.3297, 0.8493], ["O", 0.1606, 0.7057, 0.9095], ["La", 0.0808, 0.4956, 0.7732], ["O", 0.8918, 0.3725, 0.8686], ["La", 0.3511, 0.9294, 0.7816], ["O", 0.3542, 0.1766, 0.6307], ["O", 0.8457, 0.8337, 0.9084], ["La", 0.157, 0.7217, 0.8585], ["O", 0.0374, 0.245, 0.9018], ["O", 0.6151, 0.0616, 0.7865], ["Al", 0.5314, 0.8504, 0.7305], ["O", 0.3522, 0.329, 0.8401], ["La", 0.6393, 0.6353, 0.6709], ["La", 0.4135, 0.5462, 0.8628], ["Al", 0.5102, 0.3247, 0.6446], ["O", 0.9955, 0.5057, 0.6332], ["O", 0.1683, 0.7105, 0.8064], ["La", 0.3875, 0.8815, 0.9289], ["O", 0.8495, 0.6633, 0.6343], ["O", 0.5171, 0.0267, 0.9659], ["O", 0.4989, 0.0106, 0.6309], ["O", 0.9984, 0.6513, 0.7533], ["La", 0.8409, 0.0395, 0.9301], ["O", 0.6272, 0.6578, 0.8319], ["O", 0.2025, 0.0052, 0.7548], ["O", 0.3656, 0.1781, 0.9667], ["O", 0.8245, 0.168, 0.6333], ["La", 0.4133, 0.1649, 0.7241], ["O", 0.925, 0.9277, 0.807], ["La", 0.8709, 0.8592, 0.8586], ["O", 0.8097, 0.444, 0.7957], ["La", 0.7839, 0.224, 0.8224], ["La", 0.2576, 0.2221, 0.9306], ["O", 0.9863, 0.0012, 0.7], ["O", 0.1832, 0.8477, 0.9636], ["La", 0.5694, 0.4166, 0.8072], ["Al", 0.5811, 0.9326, 0.8757], ["O", 0.7081, 0.9753, 0.8476], ["O", 0.5546, 0.3551, 0.6814], ["O", 0.6232, 0.0455, 0.6833], ["Al", 0.0132, 0.6715, 0.6472], ["La", 0.6391, 0.2546, 0.9353], ["O", 0.5022, 0.4777, 0.632], ["O", 0.1613, 0.4801, 0.7274], ["O", 0.7418, 0.479, 0.9072], ["O", 0.7163, 0.9823, 0.7389], ["O", 0.4111, 0.9124, 0.8644], ["La", 0.6053, 0.638, 0.9302], ["O", 0.8226, 0.1892, 0.9639], ["O", 0.7216, 0.6502, 0.7747], ["O", 0.4663, 0.7371, 0.7632], ["La", 0.1622, 0.1654, 0.8077], ["O", 0.1706, 0.3341, 0.6346], ["O", 0.4171, 0.1388, 0.9113], ["La", 0.9394, 0.712, 0.7988], ["O", 0.5101, 0.7234, 0.7022], ["O", 0.8023, 0.6603, 0.7033], ["Al", 0.7183, 0.1378, 0.7539], ["O", 0.6827, 0.2478, 0.7303], ["O", 0.1659, 0.3334, 0.964], ["La", 0.9796, 0.7345, 0.9322], ["O", 0.3789, 0.1274, 0.8081], ["O", 0.1852, 0.511, 0.8706], ["O", 0.8939, 0.6379, 0.8547], ["O", 0.0144, 0.2464, 0.8349], ["O", 0.4905, 0.4771, 0.9656], ["La", 0.7516, 0.2762, 0.6741], ["O", 0.2651, 0.0068, 0.6879], ["O", 0.6624, 0.814, 0.6342], ["O", 0.012, 0.0097, 0.9618]]}, "structure_after_r2scan": {"lattice_angstrom": [[9.228, 5.328, 0.0], [-9.228, 5.328, 0.0], [0.0, 0.0, 45.918]], "sites_fractional": [["Si", 0.9989, 0.4961, 0.5964], ["Si", 0.1662, 0.8328, 0.5958], ["Si", 0.9951, 0.9967, 0.5972], ["Si", 0.1665, 0.3309, 0.5989], ["Si", 0.3307, 0.6646, 0.5994], ["Si", 0.3338, 0.1639, 0.5943], ["Si", 0.4988, 0.4965, 0.5957], ["Si", 0.6633, 0.828, 0.5981], ["Si", 0.4997, 0.0005, 0.5966], ["Si", 0.6687, 0.3313, 0.594], ["Si", 0.8349, 0.6648, 0.5974], ["Si", 0.8298, 0.1643, 0.5976], ["C", 0.166, 0.6644, 0.5834], ["C", 0.332, 0.9974, 0.5823], ["C", 0.165, 0.1643, 0.5838], ["C", 0.3324, 0.4988, 0.5844], ["C", 0.4981, 0.8304, 0.5844], ["C", 0.5003, 0.3319, 0.5817], ["C", 0.6671, 0.6637, 0.584], ["C", 0.8292, 0.9968, 0.5838], ["C", 0.6666, 0.165, 0.5821], ["C", 0.8346, 0.4996, 0.5827], ["C", 0.9983, 0.832, 0.5832], ["C", 0.9999, 0.3304, 0.5841], ["Si", 0.1669, 0.6661, 0.5423], ["Si", 0.3328, 0.9991, 0.5416], ["Si", 0.1659, 0.1663, 0.5423], ["Si", 0.3328, 0.5, 0.5427], ["Si", 0.4995, 0.8325, 0.5428], ["Si", 0.5, 0.3332, 0.5412], ["Si", 0.6671, 0.6665, 0.5423], ["Si", 0.8321, 0.9993, 0.5425], ["Si", 0.6668, 0.1659, 0.5416], ["Si", 0.834, 0.5004, 0.5417], ["Si", 0.9994, 0.833, 0.5421], ["Si", 0.0002, 0.3327, 0.5425], ["C", 0.1667, 0.5, 0.5284], ["C", 0.3333, 0.8333, 0.5284], ["C", 0.1667, 1.0, 0.5284], ["C", 0.3333, 0.3333, 0.5284], ["C", 0.5, 0.6667, 0.5284], ["C", 0.5, 0.1667, 0.5284], ["C", 0.6667, 0.5, 0.5284], ["C", 0.8333, 0.8333, 0.5284], ["C", 0.6667, 1.0, 0.5284], ["C", 0.8333, 0.3333, 0.5284], ["C", 0.0, 0.6667, 0.5284], ["C", 0.0, 0.1667, 0.5284], ["Si", 0.1667, 0.5, 0.4871], ["Si", 0.3333, 0.8333, 0.4871], ["Si", 0.1667, 1.0, 0.4871], ["Si", 0.3333, 0.3333, 0.4871], ["Si", 0.5, 0.6667, 0.4871], ["Si", 0.5, 0.1667, 0.4871], ["Si", 0.6667, 0.5, 0.4871], ["Si", 0.8333, 0.8333, 0.4871], ["Si", 0.6667, 1.0, 0.4871], ["Si", 0.8333, 0.3333, 0.4871], ["Si", 0.0, 0.6667, 0.4871], ["Si", 0.0, 0.1667, 0.4871], ["C", 0.1667, 0.6667, 0.4734], ["C", 0.3333, 0.0, 0.4734], ["C", 0.1667, 0.1667, 0.4734], ["C", 0.3333, 0.5, 0.4734], ["C", 0.5, 0.8333, 0.4734], ["C", 0.5, 0.3333, 0.4734], ["C", 0.6667, 0.6667, 0.4734], ["C", 0.8333, 0.0, 0.4734], ["C", 0.6667, 0.1667, 0.4734], ["C", 0.8333, 0.5, 0.4734], ["C", 0.0, 0.8333, 0.4734], ["C", 0.0, 0.3333, 0.4734], ["Si", 0.1667, 0.6667, 0.4323], ["Si", 0.3333, 0.0, 0.4323], ["Si", 0.1667, 0.1667, 0.4323], ["Si", 0.3333, 0.5, 0.4323], ["Si", 0.5, 0.8333, 0.4323], ["Si", 0.5, 0.3333, 0.4323], ["Si", 0.6667, 0.6667, 0.4323], ["Si", 0.8333, 0.0, 0.4323], ["Si", 0.6667, 0.1667, 0.4323], ["Si", 0.8333, 0.5, 0.4323], ["Si", 0.0, 0.8333, 0.4323], ["Si", 0.0, 0.3333, 0.4323], ["C", 1.0, 0.5, 0.4187], ["C", 0.1667, 0.8333, 0.4187], ["C", 0.0, 0.0, 0.4187], ["C", 0.1667, 0.3333, 0.4187], ["C", 0.3333, 0.6667, 0.4187], ["C", 0.3333, 0.1667, 0.4187], ["C", 0.5, 0.5, 0.4187], ["C", 0.6667, 0.8333, 0.4187], ["C", 0.5, 1.0, 0.4187], ["C", 0.6667, 0.3333, 0.4187], ["C", 0.8333, 0.6667, 0.4187], ["C", 0.8333, 0.1667, 0.4187], ["Si", 1.0, 0.5, 0.3775], ["Si", 0.1667, 0.8333, 0.3775], ["Si", 0.0, 0.0, 0.3775], ["Si", 0.1667, 0.3333, 0.3775], ["Si", 0.3333, 0.6667, 0.3775], ["Si", 0.3333, 0.1667, 0.3775], ["Si", 0.5, 0.5, 0.3775], ["Si", 0.6667, 0.8333, 0.3775], ["Si", 0.5, 1.0, 0.3775], ["Si", 0.6667, 0.3333, 0.3775], ["Si", 0.8333, 0.6667, 0.3775], ["Si", 0.8333, 0.1667, 0.3775], ["C", 0.1667, 0.6667, 0.3637], ["C", 0.3333, 0.0, 0.3637], ["C", 0.1667, 0.1667, 0.3637], ["C", 0.3333, 0.5, 0.3637], ["C", 0.5, 0.8333, 0.3637], ["C", 0.5, 0.3333, 0.3637], ["C", 0.6667, 0.6667, 0.3637], ["C", 0.8333, 0.0, 0.3637], ["C", 0.6667, 0.1667, 0.3637], ["C", 0.8333, 0.5, 0.3637], ["C", 0.0, 0.8333, 0.3637], ["C", 0.0, 0.3333, 0.3637], ["H", 0.1667, 0.6667, 0.3404], ["H", 0.3333, 0.0, 0.3404], ["H", 0.1667, 0.1667, 0.3404], ["H", 0.3333, 0.5, 0.3404], ["H", 0.5, 0.8333, 0.3404], ["H", 0.5, 0.3333, 0.3404], ["H", 0.6667, 0.6667, 0.3404], ["H", 0.8333, 0.0, 0.3404], ["H", 0.6667, 0.1667, 0.3404], ["H", 0.8333, 0.5, 0.3404], ["H", 0.0, 0.8333, 0.3404], ["H", 0.0, 0.3333, 0.3404], ["Si", 0.002, 0.5037, 0.9979], ["Si", 0.1697, 0.8366, 0.9985], ["Si", 0.0041, 0.0038, 0.9975], ["Si", 0.1682, 0.3342, 0.9996], ["Si", 0.3341, 0.6675, 0.998], ["Si", 0.3401, 0.1681, 0.0011], ["Si", 0.4986, 0.4997, 0.001], ["Si", 0.6668, 0.8358, 0.9985], ["Si", 0.5002, 0.0025, 0.0006], ["Si", 0.6672, 0.3366, 0.0097], ["Si", 0.8264, 0.6666, 0.0004], ["Si", 0.8348, 0.1739, 0.9986], ["C", 0.1677, 0.6686, 0.0125], ["C", 0.334, 1.0, 0.0143], ["C", 0.17, 0.1679, 0.0131], ["C", 0.3328, 0.5017, 0.0135], ["C", 0.5004, 0.8349, 0.0128], ["C", 0.5011, 0.336, 0.0159], ["C", 0.6641, 0.6692, 0.0141], ["C", 0.8354, 0.0046, 0.0117], ["C", 0.6678, 0.1688, 0.0145], ["C", 0.836, 0.5034, 0.0138], ["C", 0.9994, 0.8341, 0.0121], ["C", 0.0012, 0.337, 0.0127], ["Si", 0.1673, 0.6667, 0.0539], ["Si", 0.3324, 0.9988, 0.0549], ["Si", 0.1666, 0.1661, 0.0543], ["Si", 0.333, 0.5009, 0.0544], ["Si", 0.4993, 0.8326, 0.0541], ["Si", 0.4993, 0.3336, 0.0565], ["Si", 0.666, 0.668, 0.0548], ["Si", 0.8343, 0.0009, 0.0537], ["Si", 0.6668, 0.1661, 0.0559], ["Si", 0.8349, 0.5013, 0.0557], ["Si", 1.0, 0.8341, 0.0539], ["Si", 0.0008, 0.3341, 0.0541], ["C", 0.1667, 0.5, 0.0684], ["C", 0.3333, 0.8333, 0.0684], ["C", 0.1667, 1.0, 0.0684], ["C", 0.3333, 0.3333, 0.0684], ["C", 0.5, 0.6667, 0.0684], ["C", 0.5, 0.1667, 0.0684], ["C", 0.6667, 0.5, 0.0684], ["C", 0.8333, 0.8333, 0.0684], ["C", 0.6667, 1.0, 0.0684], ["C", 0.8333, 0.3333, 0.0684], ["C", 0.0, 0.6667, 0.0684], ["C", 0.0, 0.1667, 0.0684], ["Si", 0.1667, 0.5, 0.1097], ["Si", 0.3333, 0.8333, 0.1097], ["Si", 0.1667, 1.0, 0.1097], ["Si", 0.3333, 0.3333, 0.1097], ["Si", 0.5, 0.6667, 0.1097], ["Si", 0.5, 0.1667, 0.1097], ["Si", 0.6667, 0.5, 0.1097], ["Si", 0.8333, 0.8333, 0.1097], ["Si", 0.6667, 1.0, 0.1097], ["Si", 0.8333, 0.3333, 0.1097], ["Si", 0.0, 0.6667, 0.1097], ["Si", 0.0, 0.1667, 0.1097], ["C", 0.1667, 0.6667, 0.1234], ["C", 0.3333, 0.0, 0.1234], ["C", 0.1667, 0.1667, 0.1234], ["C", 0.3333, 0.5, 0.1234], ["C", 0.5, 0.8333, 0.1234], ["C", 0.5, 0.3333, 0.1234], ["C", 0.6667, 0.6667, 0.1234], ["C", 0.8333, 0.0, 0.1234], ["C", 0.6667, 0.1667, 0.1234], ["C", 0.8333, 0.5, 0.1234], ["C", 0.0, 0.8333, 0.1234], ["C", 0.0, 0.3333, 0.1234], ["Si", 0.1667, 0.6667, 0.1645], ["Si", 0.3333, 0.0, 0.1645], ["Si", 0.1667, 0.1667, 0.1645], ["Si", 0.3333, 0.5, 0.1645], ["Si", 0.5, 0.8333, 0.1645], ["Si", 0.5, 0.3333, 0.1645], ["Si", 0.6667, 0.6667, 0.1645], ["Si", 0.8333, 0.0, 0.1645], ["Si", 0.6667, 0.1667, 0.1645], ["Si", 0.8333, 0.5, 0.1645], ["Si", 0.0, 0.8333, 0.1645], ["Si", 0.0, 0.3333, 0.1645], ["C", 1.0, 0.5, 0.1781], ["C", 0.1667, 0.8333, 0.1781], ["C", 0.0, 0.0, 0.1781], ["C", 0.1667, 0.3333, 0.1781], ["C", 0.3333, 0.6667, 0.1781], ["C", 0.3333, 0.1667, 0.1781], ["C", 0.5, 0.5, 0.1781], ["C", 0.6667, 0.8333, 0.1781], ["C", 0.5, 1.0, 0.1781], ["C", 0.6667, 0.3333, 0.1781], ["C", 0.8333, 0.6667, 0.1781], ["C", 0.8333, 0.1667, 0.1781], ["Si", 1.0, 0.5, 0.2193], ["Si", 0.1667, 0.8333, 0.2193], ["Si", 0.0, 0.0, 0.2193], ["Si", 0.1667, 0.3333, 0.2193], ["Si", 0.3333, 0.6667, 0.2193], ["Si", 0.3333, 0.1667, 0.2193], ["Si", 0.5, 0.5, 0.2193], ["Si", 0.6667, 0.8333, 0.2193], ["Si", 0.5, 1.0, 0.2193], ["Si", 0.6667, 0.3333, 0.2193], ["Si", 0.8333, 0.6667, 0.2193], ["Si", 0.8333, 0.1667, 0.2193], ["C", 0.1667, 0.6667, 0.2331], ["C", 0.3333, 0.0, 0.2331], ["C", 0.1667, 0.1667, 0.2331], ["C", 0.3333, 0.5, 0.2331], ["C", 0.5, 0.8333, 0.2331], ["C", 0.5, 0.3333, 0.2331], ["C", 0.6667, 0.6667, 0.2331], ["C", 0.8333, 0.0, 0.2331], ["C", 0.6667, 0.1667, 0.2331], ["C", 0.8333, 0.5, 0.2331], ["C", 0.0, 0.8333, 0.2331], ["C", 0.0, 0.3333, 0.2331], ["H", 0.1667, 0.6667, 0.2564], ["H", 0.3333, 0.0, 0.2564], ["H", 0.1667, 0.1667, 0.2564], ["H", 0.3333, 0.5, 0.2564], ["H", 0.5, 0.8333, 0.2564], ["H", 0.5, 0.3333, 0.2564], ["H", 0.6667, 0.6667, 0.2564], ["H", 0.8333, 0.0, 0.2564], ["H", 0.6667, 0.1667, 0.2564], ["H", 0.8333, 0.5, 0.2564], ["H", 0.0, 0.8333, 0.2564], ["H", 0.0, 0.3333, 0.2564], ["La", 0.1485, 0.4718, 0.6729], ["O", 0.1584, 0.8256, 0.6317], ["O", 0.5276, 0.7577, 0.895], ["La", 0.6723, 0.8217, 0.7931], ["La", 0.3777, 0.8683, 0.6683], ["La", 0.174, 0.1311, 0.6651], ["La", 0.3831, 0.1154, 0.8591], ["O", 0.9858, 0.9954, 0.6327], ["O", 0.6672, 0.8339, 0.9628], ["O", 0.1254, 0.9333, 0.8536], ["O", 0.3735, 0.4382, 0.9096], ["O", 0.2563, 0.2799, 0.7078], ["O", 0.638, 0.0488, 0.9054], ["O", 0.4124, 0.9143, 0.7314], ["O", 0.2015, 0.331, 0.7739], ["O", 0.8876, 0.2317, 0.7687], ["La", 0.8052, 0.9951, 0.6673], ["Al", 0.0311, 0.319, 0.8686], ["O", 0.9949, 0.5106, 0.9624], ["O", 0.3339, 0.6662, 0.962], ["O", 0.5002, 0.3623, 0.7559], ["La", 0.1536, 0.4795, 0.9286], ["O", 0.8019, 0.6455, 0.9655], ["La", 0.0554, 0.8199, 0.7164], ["O", 0.0849, 0.6628, 0.6809], ["Al", 0.7861, 0.4486, 0.871], ["La", 0.7479, 0.4798, 0.7407], ["O", 0.3203, 0.6604, 0.6352], ["La", 0.3808, 0.4875, 0.7398], ["O", 0.6634, 0.3337, 0.6299], ["La", 0.0258, 0.1821, 0.7316], ["O", 0.9484, 0.2461, 0.6882], ["O", 0.6356, 0.317, 0.8502], ["O", 0.1593, 0.6948, 0.9093], ["La", 0.0762, 0.4794, 0.7737], ["O", 0.8904, 0.3614, 0.8696], ["La", 0.3478, 0.9131, 0.7822], ["O", 0.3536, 0.1764, 0.6302], ["O", 0.8497, 0.8274, 0.9082], ["La", 0.1539, 0.7085, 0.8581], ["O", 0.0356, 0.2321, 0.9018], ["O", 0.6108, 0.0438, 0.7872], ["Al", 0.5253, 0.8356, 0.7305], ["O", 0.3491, 0.3164, 0.8398], ["La", 0.641, 0.6319, 0.6708], ["La", 0.4099, 0.5314, 0.8629], ["Al", 0.5084, 0.3237, 0.6443], ["O", 0.9945, 0.5032, 0.6327], ["O", 0.1677, 0.6938, 0.8065], ["La", 0.3827, 0.8703, 0.9291], ["O", 0.8502, 0.6625, 0.6341], ["O", 0.5154, 0.0215, 0.9656], ["O", 0.4975, 0.0118, 0.6313], ["O", 0.9959, 0.6383, 0.7531], ["La", 0.8383, 0.0296, 0.9302], ["O", 0.6198, 0.6434, 0.8315], ["O", 0.1919, 0.987, 0.7565], ["O", 0.3748, 0.1823, 0.9668], ["O", 0.8209, 0.1658, 0.6329], ["La", 0.4061, 0.1509, 0.7258], ["O", 0.9206, 0.9175, 0.8059], ["La", 0.8675, 0.8482, 0.8581], ["O", 0.8066, 0.4328, 0.7958], ["La", 0.7788, 0.2089, 0.8228], ["La", 0.2503, 0.208, 0.9313], ["O", 0.9811, 0.9878, 0.6992], ["O", 0.1789, 0.8441, 0.9629], ["La", 0.5702, 0.4078, 0.8075], ["Al", 0.5761, 0.9199, 0.8751], ["O", 0.7044, 0.963, 0.8474], ["O", 0.5438, 0.3419, 0.6813], ["O", 0.6188, 0.0302, 0.6836], ["Al", 0.0124, 0.6677, 0.647], ["La", 0.6325, 0.2384, 0.9329], ["O", 0.503, 0.4779, 0.6319], ["O", 0.1525, 0.466, 0.7273], ["O", 0.7404, 0.468, 0.9076], ["O", 0.71, 0.9664, 0.7394], ["O", 0.4072, 0.9, 0.8634], ["La", 0.6031, 0.6303, 0.9304], ["O", 0.8203, 0.1867, 0.9633], ["O", 0.7231, 0.6417, 0.7742], ["O", 0.4602, 0.7215, 0.763], ["La", 0.1583, 0.1487, 0.8068], ["O", 0.1694, 0.3288, 0.6346], ["O", 0.4067, 0.1212, 0.911], ["La", 0.9409, 0.7043, 0.7979], ["O", 0.5011, 0.7096, 0.7017], ["O", 0.8018, 0.6413, 0.7023], ["Al", 0.7099, 0.1208, 0.7544], ["O", 0.6708, 0.23, 0.7313], ["O", 0.1667, 0.3304, 0.9641], ["La", 0.974, 0.7146, 0.9318], ["O", 0.3819, 0.1174, 0.8075], ["O", 0.1822, 0.4983, 0.8703], ["O", 0.8908, 0.6261, 0.8553], ["O", 0.0102, 0.2348, 0.8347], ["O", 0.4928, 0.4781, 0.9664], ["La", 0.7363, 0.2598, 0.6735], ["O", 0.2642, 0.9969, 0.6885], ["O", 0.6607, 0.8104, 0.6339], ["O", 0.0136, 0.0126, 0.9617]]}, "definitions": "The barrier for holes is the channel's valence edge less the insulator's, and that for electrons is the insulator's conduction edge less the channel's. By our own rule, the glass's valence edge passes over one filled level for every 20 anions, which in oxides usually puts it 0.2 to 0.7 eV under the highest, and with nitrogen can put it further. Its conduction edge passes over up to as many empty levels that are spread over fewer than ten atoms.", "run_times": ["r²SCAN and HSE06 on the channel's crystal (8 atoms): 8 s on 16 vCPUs (Intel Xeon).", "melt, quench and vibrations of the glass with PET-MAD, 6 runs (100 atoms): 1,351 to 2,062 s each on 4 vCPUs (AMD EPYC).", "r²SCAN relaxation of the glass in the DFT code, 6 runs (100 atoms): 191 to 629 s each on 16 vCPUs (AMD EPYC, Intel Xeon).", "levels of the glass in the DFT code, once with HSE06 and twice with dielectric-dependent PBE0, 6 runs (100 atoms): 270 to 634 s each on 16 vCPUs (AMD EPYC, Intel Xeon).", "melt and quench of the insulator on the channel with PET-MAD, 10 runs (270 atoms): 834 to 1,866 s each on 16 vCPUs (AMD EPYC, Intel Xeon).", "r²SCAN relaxation of the stack in the DFT code, 10 runs (366 atoms): 255 to 472 s each on 16 vCPUs (AMD EPYC, Intel Xeon)."]}